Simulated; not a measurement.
{"formula": "Gd2Ge2O7", "space_group": "Fd-3m", "property": "Bader charges", "method": {"name": "r²SCAN, with Bader's analysis of the density", "program": "our DFT code", "known_error": "In our tests on over 100 crystals, our DFT code's and VASP's mean charges of an element differed by 0.01 e in the median, and by about 0.3 e at most, in perchlorates, where our DFT code's match a calculation with all the electrons."}, "notes": ["A Bader charge is not an oxidation state: in a salt it's usually smaller, and in an alloy it also counts how the atoms share the space.", "Our own script averages the atoms' charges, and gives any maximum of the density on a bond between two like atoms of a non-metal or metalloid to those atoms.", "The remaining notes are on the crystal's structure and ground state.", "The gap in r²SCAN is typically 20 to 30% too narrow, by our tests.", "r²SCAN can choose the wrong magnetic order, or give one to a crystal that really has none."], "caution": "The crystal's structure or ground state is in some doubt; see the notes after the results.", "structure": {"origin_choice": 2, "cell": {"a": 10.005}, "sites": [["Gd", "16c", 0, 0, 0], ["Ge", "16d", 0.5, 0.5, 0.5], ["O", "8a", 0.125, 0.125, 0.125], ["O", "48f", 0.4252, 0.125, 0.125]], "relaxed_in": "r²SCAN", "starting_structure": "a guess, made by putting other elements into another crystal's structure, and relaxing or resizing it with learned potentials"}, "values": {"mean_charges_e": {"Gd": 2.16, "Ge": 2.53, "O": -1.34}, "mean_basin_volumes_Å3": {"Gd": 13.7, "Ge": 6.3, "O": 12.2}}, "ground_state": {"method": "r²SCAN", "program": "our DFT code", "energy_above_hull_meV_per_atom": 10, "magnetic_order": "antiferromagnetic"}, "notes_on_the_results": {"notes": ["The remaining notes are on the crystal's structure and ground state.", "The crystal lies 10 meV per atom above another structure of this formula, one from OQMD in space group P4_12_12."]}, "run_times": {"this_property": ["Our DFT code, r²SCAN single point with Bader charges (22 atoms, 6×6×6 k-mesh, spin-polarised): 39 s on 16 vCPUs (AMD EPYC)."]}}